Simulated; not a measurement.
{"formula": "YPdCuSn2", "space_group": "I-4m2", "property": "Mössbauer parameters", "of": {"nucleus": "119Sn"}, "method": {"name": "r²SCAN", "program": "dft", "known_error": "In our tests its isomer shifts missed 27 measured ones by 0.12 mm/s on average, and its splittings were typically a quarter off, and too large for tin(II)."}, "notes": ["The parameters are for atoms at rest. Velocities are for the γ ray of 23.87 keV. The splitting has the sign of eQVzz, for the excited level's tabulated quadrupole moment Q of −132 mb (Stone, IAEA, INDC(NDS)-0833, 2021).", "The isomer shift is against CaSnO₃ or SnO₂, from the density at the nucleus by a straight line that is fitted to the measured shifts of 27 sites. How well it ranks similar crystals hasn't been tested.", "Spin–orbit coupling is left out, which can move the gradients at and beside Sn. In our tests it moved some heavy elements' by next to nothing, and Bi's in Bi₂Se₃ by over half."], "structure": {"cell": {"a": 4.355, "c": 11.174}, "sites": [["Y", "2a", 0, 0, 0], ["Pd", "2c", 0, 0.5, 0.25], ["Cu", "2d", 0, 0.5, 0.75], ["Sn", "4e", 0, 0, 0.3765]], "relaxed_in": "r²SCAN", "starting_structure": "a guess, made by putting other elements into a structure that a learned potential had relaxed, and scaling its cell"}, "values": {"sites": {"Sn": {"isomer_shift_mm_per_s": 1.67, "quadrupole_splitting_mm_per_s": -0.72, "Vzz_1e21_V_per_m2": 8.56, "asymmetry": 0.27, "Vzz_axis": "along c (towards a neighbouring Sn)"}}}, "ground_state": {"method": "r²SCAN", "program": "dft", "energy_above_hull_meV_per_atom": 90, "magnetic_order": "none"}, "notes_on_the_results": {"notes": ["By Löwdin's projections, Sn's valence shell holds 1.37 s and 3.13 p electrons, of which the p orbital along the axis of Vzz holds 0.92 electrons, and the two across it 1.11 each on average. These counts move charge from anions to cations, so they compare only between sites with like neighbours, and to about 0.03 electron. In our tests an imbalance of under 0.2 electron followed the gradient poorly. In a few test crystals an s electron was worth about +3.6 mm/s of shift, and a p electron −0.4."]}, "run_times": {"this_property": ["r²SCAN single point with electric field gradients, 2 runs (5 atoms): 19 s (1,728 k-points) and 39 s (4,000 k-points) on 4 vCPUs (AMD EPYC).", "r²SCAN single point (5 atoms, 864 k-points): 17 s on 4 vCPUs (AMD EPYC).", "Together these used 5.0 vCPU-minutes."]}}